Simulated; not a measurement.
{"formula": "TlSrPS4", "space_group": "Pnma", "property": "infrared spectrum", "method": {"name": "r²SCAN+rVV10, from the harmonic vibrations at Γ and the Born charges, with the response to a field in r²SCAN", "program": "dft", "known_error": "In our tests of r²SCAN on 200 measured infrared and Raman lines of 41 crystals, half of the frequencies were within 1.6% and nine in ten within 7%, soft ones worst, but no intensity was compared with a measurement."}, "notes": ["By symmetry, the optical modes are 13Ag + 8B1g + 13B2g + 8B3g, seen in Raman spectra alone; 12B1u + 7B2u + 12B3u, seen in infrared spectra alone; and 8Au, seen in neither.", "Only a few kinds of bond are examined in naming a mode's motion, so it may also stretch others.", "The lines are at their harmonic, transverse frequencies. Stability away from Γ wasn't calculated. Intensities are areas, averaged over directions and for a mole of the formula as it's written. A relative one has the largest as 100, and is null where symmetry forbids the line. Brackets give the direction of the field that is absorbed. Only the main shares of the kinetic energy are given.", "The values leave out spin–orbit coupling.", "The remaining notes are on the crystal's structure and ground state.", "The gap in r²SCAN+rVV10 is typically 20 to 30% too narrow, by our tests.", "With spin–orbit coupling a gap in r²SCAN+rVV10 is usually too narrow, so it needn't be nearer the real one than the gap without."], "caution": "Some of these results are doubtful; see the notes after them.", "values": {"infrared_active_lines": 31, "strongest_line_cm-1": 567, "its_intensity_km_per_mol": 440, "total_intensity_km_per_mol": 2035, "highest_polar_longitudinal_frequency_cm-1": 590, "lines": [{"frequency_cm-1": 17, "symmetry": "B2u (∥ b)", "relative_intensity": 28, "raman_active": false, "kinetic_energy": "S 66%, Sr 26%"}, {"frequency_cm-1": 21, "symmetry": "B3g", "relative_intensity": null, "raman_active": true, "kinetic_energy": "Tl 59%, Sr 28%"}, {"frequency_cm-1": 29, "symmetry": "Au", "relative_intensity": null, "raman_active": false, "kinetic_energy": "Tl 96%"}, {"frequency_cm-1": 30, "symmetry": "B2g", "relative_intensity": null, "raman_active": true, "kinetic_energy": "Tl 85%"}, {"frequency_cm-1": 32, "symmetry": "B1g", "relative_intensity": null, "raman_active": true, "kinetic_energy": "Tl 97%"}, {"frequency_cm-1": 34, "symmetry": "B3g", "relative_intensity": null, "raman_active": true, "kinetic_energy": "Sr 49%, Tl 39%"}, {"frequency_cm-1": 34, "symmetry": "B2u (∥ b)", "relative_intensity": 4, "raman_active": false, "kinetic_energy": "Tl 52%, Sr 30%"}, {"frequency_cm-1": 37, "symmetry": "Ag", "relative_intensity": null, "raman_active": true, "kinetic_energy": "Tl 82%"}, {"frequency_cm-1": 41, "symmetry": "B3u (∥ a)", "relative_intensity": 0, "raman_active": false, "kinetic_energy": "Tl 60%, Sr 19%, S 17%"}, {"frequency_cm-1": 43, "symmetry": "Ag", "relative_intensity": null, "raman_active": true, "kinetic_energy": "Tl 99%"}, {"frequency_cm-1": 44, "symmetry": "B1u (∥ c)", "relative_intensity": 0, "raman_active": false, "kinetic_energy": "Tl 96%"}, {"frequency_cm-1": 48, "symmetry": "B2g", "relative_intensity": null, "raman_active": true, "kinetic_energy": "Tl 97%"}, {"frequency_cm-1": 49, "symmetry": "B3u (∥ a)", "relative_intensity": 0, "raman_active": false, "kinetic_energy": "Tl 83%"}, {"frequency_cm-1": 55, "symmetry": "B1u (∥ c)", "relative_intensity": 5, "raman_active": false, "kinetic_energy": "Tl 49%, Sr 25%, S 22%"}, {"frequency_cm-1": 60, "symmetry": "Au", "relative_intensity": null, "raman_active": false, "kinetic_energy": "S 83%", "motion": "shifts PS₄ groups"}, {"frequency_cm-1": 65, "symmetry": "Ag", "relative_intensity": null, "raman_active": true, "kinetic_energy": "Sr 44%, S 35%, Tl 17%"}, {"frequency_cm-1": 75, "symmetry": "B1u (∥ c)", "relative_intensity": 5, "raman_active": false, "kinetic_energy": "S 46%, Sr 36%"}, {"frequency_cm-1": 77, "symmetry": "B2g", "relative_intensity": null, "raman_active": true, "kinetic_energy": "Sr 46%, S 35%"}, {"frequency_cm-1": 78, "symmetry": "B3g", "relative_intensity": null, "raman_active": true, "kinetic_energy": "S 77%, P 18%", "motion": "shifts PS₄ groups"}, {"frequency_cm-1": 80, "symmetry": "Au", "relative_intensity": null, "raman_active": false, "kinetic_energy": "Sr 77%, S 22%"}, {"frequency_cm-1": 80, "symmetry": "B1g", "relative_intensity": null, "raman_active": true, "kinetic_energy": "Sr 90%"}, {"frequency_cm-1": 83, "symmetry": "Ag", "relative_intensity": null, "raman_active": true, "kinetic_energy": "S 47%, Sr 37%", "motion": "shifts PS₄ groups"}, {"frequency_cm-1": 90, "symmetry": "Au", "relative_intensity": null, "raman_active": false, "kinetic_energy": "S 80%, Sr 19%", "motion": "turns PS₄ groups"}, {"frequency_cm-1": 90, "symmetry": "B1g", "relative_intensity": null, "raman_active": true, "kinetic_energy": "S 90%", "motion": "turns PS₄ groups"}, {"frequency_cm-1": 98, "symmetry": "B1g", "relative_intensity": null, "raman_active": true, "kinetic_energy": "S 82%, P 16%", "motion": "shifts PS₄ groups"}, {"frequency_cm-1": 99, "symmetry": "B3g", "relative_intensity": null, "raman_active": true, "kinetic_energy": "S 100%", "motion": "turns PS₄ groups"}, {"frequency_cm-1": 100, "symmetry": "B2u (∥ b)", "relative_intensity": 0, "raman_active": false, "kinetic_energy": "S 99%", "motion": "turns PS₄ groups"}, {"frequency_cm-1": 101, "symmetry": "B3u (∥ a)", "relative_intensity": 14, "raman_active": false, "kinetic_energy": "S 70%, P 17%", "motion": "shifts PS₄ groups"}, {"frequency_cm-1": 105, "symmetry": "B3u (∥ a)", "relative_intensity": 1, "raman_active": false, "kinetic_energy": "Sr 52%, S 40%"}, {"frequency_cm-1": 110, "symmetry": "Ag", "relative_intensity": null, "raman_active": true, "kinetic_energy": "S 49%, Sr 38%"}, {"frequency_cm-1": 117, "symmetry": "B2g", "relative_intensity": null, "raman_active": true, "kinetic_energy": "Sr 45%, S 43%"}, {"frequency_cm-1": 120, "symmetry": "B1u (∥ c)", "relative_intensity": 25, "raman_active": false, "kinetic_energy": "Sr 51%, S 43%"}, {"frequency_cm-1": 125, "symmetry": "B2g", "relative_intensity": null, "raman_active": true, "kinetic_energy": "S 45%, Sr 40%"}, {"frequency_cm-1": 130, "symmetry": "B2g", "relative_intensity": null, "raman_active": true, "kinetic_energy": "S 65%, Sr 18%, P 17%", "motion": "shifts PS₄ groups"}, {"frequency_cm-1": 132, "symmetry": "Au", "relative_intensity": null, "raman_active": false, "kinetic_energy": "S 92%", "motion": "turns PS₄ groups"}, {"frequency_cm-1": 132, "symmetry": "B2u (∥ b)", "relative_intensity": 19, "raman_active": false, "kinetic_energy": "S 79%, Sr 18%"}, {"frequency_cm-1": 139, "symmetry": "Ag", "relative_intensity": null, "raman_active": true, "kinetic_energy": "S 56%, Sr 34%"}, {"frequency_cm-1": 141, "symmetry": "B1g", "relative_intensity": null, "raman_active": true, "kinetic_energy": "S 98%", "motion": "turns PS₄ groups"}, {"frequency_cm-1": 144, "symmetry": "B3g", "relative_intensity": null, "raman_active": true, "kinetic_energy": "S 86%", "motion": "turns PS₄ groups"}, {"frequency_cm-1": 151, "symmetry": "B1u (∥ c)", "relative_intensity": 0, "raman_active": false, "kinetic_energy": "S 86%", "motion": "turns PS₄ groups"}, {"frequency_cm-1": 154, "symmetry": "B3u (∥ a)", "relative_intensity": 20, "raman_active": false, "kinetic_energy": "Sr 51%, S 35%"}, {"frequency_cm-1": 161, "symmetry": "B1u (∥ c)", "relative_intensity": 7, "raman_active": false, "kinetic_energy": "Sr 43%, S 38%, P 18%"}, {"frequency_cm-1": 162, "symmetry": "B3u (∥ a)", "relative_intensity": 3, "raman_active": false, "kinetic_energy": "S 58%, Sr 39%"}, {"frequency_cm-1": 167, "symmetry": "B2g", "relative_intensity": null, "raman_active": true, "kinetic_energy": "S 63%, Sr 33%"}, {"frequency_cm-1": 172, "symmetry": "Ag", "relative_intensity": null, "raman_active": true, "kinetic_energy": "S 66%, Sr 30%"}, {"frequency_cm-1": 201, "symmetry": "Au", "relative_intensity": null, "raman_active": false, "kinetic_energy": "S 99%", "motion": "bends PS₄ groups"}, {"frequency_cm-1": 202, "symmetry": "B1g", "relative_intensity": null, "raman_active": true, "kinetic_energy": "S 98%", "motion": "bends PS₄ groups"}, {"frequency_cm-1": 208, "symmetry": "B2u (∥ b)", "relative_intensity": 0, "raman_active": false, "kinetic_energy": "S 92%", "motion": "bends PS₄ groups"}, {"frequency_cm-1": 210, "symmetry": "B3g", "relative_intensity": null, "raman_active": true, "kinetic_energy": "S 92%", "motion": "bends PS₄ groups"}, {"frequency_cm-1": 227, "symmetry": "Ag", "relative_intensity": null, "raman_active": true, "kinetic_energy": "S 91%", "motion": "bends PS₄ groups"}, {"frequency_cm-1": 230, "symmetry": "B3u (∥ a)", "relative_intensity": 0, "raman_active": false, "kinetic_energy": "S 97%", "motion": "bends PS₄ groups"}, {"frequency_cm-1": 232, "symmetry": "B1u (∥ c)", "relative_intensity": 0, "raman_active": false, "kinetic_energy": "S 90%", "motion": "bends PS₄ groups"}, {"frequency_cm-1": 232, "symmetry": "B2g", "relative_intensity": null, "raman_active": true, "kinetic_energy": "S 87%", "motion": "bends PS₄ groups"}, {"frequency_cm-1": 248, "symmetry": "Au", "relative_intensity": null, "raman_active": false, "kinetic_energy": "S 84%, P 15%", "motion": "bends PS₄ groups"}, {"frequency_cm-1": 250, "symmetry": "B2u (∥ b)", "relative_intensity": 13, "raman_active": false, "kinetic_energy": "S 84%, P 16%", "motion": "bends PS₄ groups"}, {"frequency_cm-1": 251, "symmetry": "B1g", "relative_intensity": null, "raman_active": true, "kinetic_energy": "S 86%", "motion": "bends PS₄ groups"}, {"frequency_cm-1": 252, "symmetry": "B3g", "relative_intensity": null, "raman_active": true, "kinetic_energy": "S 85%", "motion": "bends PS₄ groups"}, {"frequency_cm-1": 268, "symmetry": "Ag", "relative_intensity": null, "raman_active": true, "kinetic_energy": "S 87%", "motion": "bends PS₄ groups"}, {"frequency_cm-1": 268, "symmetry": "B1u (∥ c)", "relative_intensity": 8, "raman_active": false, "kinetic_energy": "S 87%", "motion": "bends PS₄ groups"}, {"frequency_cm-1": 270, "symmetry": "B2g", "relative_intensity": null, "raman_active": true, "kinetic_energy": "S 88%", "motion": "bends PS₄ groups"}, {"frequency_cm-1": 272, "symmetry": "B3u (∥ a)", "relative_intensity": 6, "raman_active": false, "kinetic_energy": "S 87%", "motion": "bends PS₄ groups"}, {"frequency_cm-1": 293, "symmetry": "Ag", "relative_intensity": null, "raman_active": true, "kinetic_energy": "S 89%", "motion": "bends PS₄ groups"}, {"frequency_cm-1": 296, "symmetry": "B1u (∥ c)", "relative_intensity": 4, "raman_active": false, "kinetic_energy": "S 87%", "motion": "bends PS₄ groups"}, {"frequency_cm-1": 299, "symmetry": "B3u (∥ a)", "relative_intensity": 9, "raman_active": false, "kinetic_energy": "S 88%", "motion": "bends PS₄ groups"}, {"frequency_cm-1": 301, "symmetry": "B2g", "relative_intensity": null, "raman_active": true, "kinetic_energy": "S 91%", "motion": "bends PS₄ groups"}, {"frequency_cm-1": 420, "symmetry": "B2g", "relative_intensity": null, "raman_active": true, "kinetic_energy": "S 100%", "motion": "stretches P–S symmetrically"}, {"frequency_cm-1": 421, "symmetry": "Ag", "relative_intensity": null, "raman_active": true, "kinetic_energy": "S 100%", "motion": "stretches P–S symmetrically"}, {"frequency_cm-1": 421, "symmetry": "B3u (∥ a)", "relative_intensity": 1, "raman_active": false, "kinetic_energy": "S 100%", "motion": "stretches P–S symmetrically"}, {"frequency_cm-1": 422, "symmetry": "B1u (∥ c)", "relative_intensity": 0, "raman_active": false, "kinetic_energy": "S 100%", "motion": "stretches P–S symmetrically"}, {"frequency_cm-1": 535, "symmetry": "B2u (∥ b)", "relative_intensity": 97, "raman_active": false, "kinetic_energy": "P 62%, S 38%", "motion": "stretches P–S antisymmetrically"}, {"frequency_cm-1": 536, "symmetry": "B3g", "relative_intensity": null, "raman_active": true, "kinetic_energy": "P 63%, S 37%", "motion": "stretches P–S antisymmetrically"}, {"frequency_cm-1": 536, "symmetry": "B1g", "relative_intensity": null, "raman_active": true, "kinetic_energy": "P 62%, S 38%", "motion": "stretches P–S antisymmetrically"}, {"frequency_cm-1": 538, "symmetry": "Au", "relative_intensity": null, "raman_active": false, "kinetic_energy": "P 63%, S 37%", "motion": "stretches P–S antisymmetrically"}, {"frequency_cm-1": 546, "symmetry": "Ag", "relative_intensity": null, "raman_active": true, "kinetic_energy": "P 64%, S 36%", "motion": "stretches P–S antisymmetrically"}, {"frequency_cm-1": 555, "symmetry": "B3u (∥ a)", "relative_intensity": 48, "raman_active": false, "kinetic_energy": "P 63%, S 37%", "motion": "stretches P–S antisymmetrically"}, {"frequency_cm-1": 557, "symmetry": "B2g", "relative_intensity": null, "raman_active": true, "kinetic_energy": "P 63%, S 37%", "motion": "stretches P–S antisymmetrically"}, {"frequency_cm-1": 559, "symmetry": "B1u (∥ c)", "relative_intensity": 8, "raman_active": false, "kinetic_energy": "P 63%, S 37%", "motion": "stretches P–S antisymmetrically"}, {"frequency_cm-1": 565, "symmetry": "B3u (∥ a)", "relative_intensity": 35, "raman_active": false, "kinetic_energy": "P 63%, S 36%", "motion": "stretches P–S antisymmetrically"}, {"frequency_cm-1": 567, "symmetry": "B1u (∥ c)", "relative_intensity": 100, "raman_active": false, "kinetic_energy": "P 65%, S 34%", "motion": "stretches P–S antisymmetrically"}, {"frequency_cm-1": 567, "symmetry": "Ag", "relative_intensity": null, "raman_active": true, "kinetic_energy": "P 66%, S 34%", "motion": "stretches P–S antisymmetrically"}, {"frequency_cm-1": 575, "symmetry": "B2g", "relative_intensity": null, "raman_active": true, "kinetic_energy": "P 64%, S 36%", "motion": "stretches P–S antisymmetrically"}]}, "structure": {"cell": {"a": 12.415, "b": 6.585, "c": 8.667}, "sites": [["Tl", "4c", 0.1057, 0.25, 0.1256], ["Sr", "4c", 0.1373, 0.25, 0.6094], ["P", "4c", 0.3486, 0.25, 0.8754], ["S", "4c", 0.432, 0.25, 0.0786], ["S", "4c", 0.4452, 0.25, 0.6853], ["S", "8d", 0.2489, 0.0019, 0.8655]], "relaxed_in": "r²SCAN+rVV10", "starting_structure": "a measured one from the Crystallography Open Database"}, "ground_state": {"method": "r²SCAN+rVV10", "program": "dft", "energy_above_hull_meV_per_atom": 0, "magnetic_order": "none"}, "notes_on_the_results": {"notes": ["The second strongest line, at 535 cm⁻¹, is 97% as strong as the strongest, so a small error could make them change places.", "The Born charges, as means over directions and each element's atoms, are 2.05 for Tl, 2.39 for Sr, 2.53 for P and −1.75 for S. A line's dipole needn't follow from the mean Born charges, since their principal values run from 1.51 to 2.37 for Tl and from −2.36 to −1.27 for S.", "The polar mode at 17 cm⁻¹ is so soft that a small error in the forces would move it far.", "The lowest vibration at Γ, at 17 cm⁻¹, is too near zero to tell whether the crystal would distort."]}, "run_times": {"this_property": ["r²SCAN+rVV10 finite-difference Γ-point phonons with their ground state (28 atoms, 24 k-points): 6.0 min on 16 vCPUs (Intel Xeon).", "r²SCAN DFPT permittivity and Born charges with their ground state (28 atoms, 24 k-points, further k-points of its own for the field's response): 80 s on 16 vCPUs (AMD EPYC).", "Together these used 1.9 vCPU-hours."]}}